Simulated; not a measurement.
{"formula": "SrYInCl6", "space_group": "P-31c", "property": "spin–orbit splittings at the band edges", "method": {"name": "r²SCAN with spin–orbit coupling", "program": "dft", "known_error": "In our tests on 11 semiconductors with no atom heavier than tellurium, r²SCAN's split-off energies were typically 5% under the measured ones (in Carrier and Wei, arXiv:cond-mat/0403409), while its gaps are usually too narrow, and its spin splittings have had only one test against measurement (Sakano et al., arXiv:1205.3005)."}, "notes": ["The bands, and so the gap, were made self-consistent with spin–orbit coupling, with no atom moved.", "The crystal has an inversion, which with time reversal keeps every level twofold, so no band's spins are split.", "The remaining notes are on the crystal's structure and ground state.", "The gap of a halide in r²SCAN+rVV10 is typically 25 to 35% too narrow, by our tests."], "structure": {"cell": {"a": 7.307, "c": 12.51}, "sites": [["Sr", "2c", "1/3", "2/3", 0.25], ["Y", "2d", "2/3", "1/3", 0.25], ["In", "2b", 0, 0, 0], ["Cl", "12i", 0.0251, 0.3811, 0.6298]], "relaxed_in": "r²SCAN+rVV10", "starting_structure": "a calculated one from the Alexandria database"}, "values": {"r²SCAN_gap_without_the_coupling_eV": 3.78, "r²SCAN_gap_with_the_coupling_eV": 3.76, "valence_top_at": "Γ", "conduction_bottom_at": "M", "valence_spin_splitting_meV": 0, "valence_spin_splitting_coefficient_α_eV_Å": 0, "conduction_spin_splitting_meV": 0, "conduction_spin_splitting_coefficient_α_eV_Å": 0}, "ground_state": {"method": "r²SCAN+rVV10", "program": "dft", "energy_above_hull_meV_per_atom": 60, "magnetic_order": "none"}, "notes_on_the_results": {"notes": ["Without the coupling, neither edge is a threefold level that lies clear of the other bands, so no split-off energy is given."]}, "run_times": {"this_property": ["r²SCAN single point, 2 runs (18 atoms): 14 s (32 k-points) and 22 s (75 k-points) on 4 vCPUs (Intel Xeon).", "r²SCAN single point with band energies (18 atoms, 32 k-points, bands at 25 k-points): 8 s on 16 vCPUs (AMD EPYC).", "r²SCAN single point with band energies (18 atoms, 32 k-points, bands at 9 k-points): 22 s on 4 vCPUs (Intel Xeon).", "r²SCAN+SOC single point with band energies (18 atoms, 32 k-points, with a search for the band edges over many further k-points): 15 s on 16 vCPUs (AMD EPYC).", "Together these used 10 vCPU-minutes."]}}